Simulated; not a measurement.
{"formula": "ScBi", "space_group": "Fm-3m", "property": "surface energy and work function", "of": {"face": "(1 0 0)", "termination": "ScBi, with ScBi at 2.99 Å beneath it as cut"}, "method": {"name": "r²SCAN+rVV10 on a slab", "program": "dft", "known_error": "In our r²SCAN tests, work functions were 0.2 eV too low on average and up to 0.7 (37 faces of 16 crystals), and five elements' mean surface energies within 21% of measurement; compounds' are untested."}, "notes": ["The surface stress is rough: in our test on one face of a metal, it went from 0.8 to 1.9 N/m with the mesh and the thickness.", "The cut breaks 11.2 Sc–Bi (2.99 Å) bonds per nm², for the two new faces together.", "The slab is bare and stoichiometric. A learned potential (PET-OMat) chose its cut and starting positions, from which r²SCAN+rVV10 relaxed it. A reconstruction may have been missed, and no other thickness was tried.", "The values leave out spin–orbit coupling.", "The remaining notes are on the crystal's structure and ground state.", "A real form can lie above another if it is made at high pressure or temperature. DFT can also misrank two forms, as r²SCAN puts rutile above anatase, and hcp Co above bcc."], "values": {"surface_energy_J_per_m2": 0.68, "work_function_eV": 4.18, "tensile_surface_stress_averaged_over_directions_N_per_m": 1.3, "outer_atoms_move_out_from_slab_middle_A": {"Sc": -0.14, "Bi": 0.15}}, "structure": {"cell": {"a": 5.983}, "sites": [["Sc", "4a", 0, 0, 0], ["Bi", "4b", 0.5, 0.5, 0.5]], "relaxed_in": "r²SCAN+rVV10", "starting_structure": "a calculated one from the Materials Project", "slab": {"atoms": 10, "thickness_A": 15.0, "surface_cell": {"a": 4.23, "b": 4.23, "gamma": 90.0}}}, "ground_state": {"method": "r²SCAN+rVV10", "program": "dft", "energy_above_hull_meV_per_atom": 6, "magnetic_order": "none"}, "notes_on_the_results": {"notes": ["The remaining notes are on the crystal's structure and ground state.", "The crystal lies 6 meV per atom above another structure of this formula, one from our own calculations in space group P6_3/mmc.", "Spin–orbit coupling takes the ground state's density of states at the Fermi level from 0.16 to 0.19 per eV per atom."]}, "run_times": {"this_property": ["The learned potential PET-OMat, first guess at the structure, which DFT may not use (2 atoms): 10 s on 4 vCPUs (AMD EPYC).", "The learned potential PET-OMat, screening and relaxations of candidate slabs, 3 runs (at most 112 atoms): from 19 s to 29 s (both of those: 1 face) on 16 vCPUs, summing to 72 s.", "r²SCAN+rVV10 relaxation in a fixed cell (10 atoms, 81 k-points, cell with vacuum, 4 steps): 12 s on 4 vCPUs (AMD EPYC 9R45).", "r²SCAN+rVV10 relaxation in a fixed cell, 3 runs (cell with vacuum): from 18 s (14 atoms, 63 k-points, 4 steps) to 40 s (28 atoms, 35 k-points, 5 steps) on 16 vCPUs (AMD EPYC), summing to 94 s.", "r²SCAN+rVV10 single point, 5 runs: from 14 s (2 atoms, 3,718 k-points) to 50 s (4 atoms, 2,170 k-points) on 4 vCPUs, summing to 2.7 min.", "r²SCAN+rVV10 single point, 3 runs (cell with vacuum): from 21 s (14 atoms, 130 k-points) to 65 s (20 atoms, 104 k-points) on 16 vCPUs (AMD EPYC), summing to 2.2 min.", "Together these used 91 vCPU-minutes.", "These runs were for 4 cuts of its faces together."]}}